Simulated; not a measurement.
{"formula": "Al3BN4", "space_group": "Cm", "property": "band gap under pressure", "method": {"name": "r²SCAN, from cells of slightly less and more volume with the shape and atoms relaxed, at 0 K", "program": "dft", "known_error": "In our tests of r²SCAN on nine mostly stiff crystals without moments, the gap's dE/d ln V was on average 1.0 eV from the measured one and its dE/dP 7 meV per GPa, though a soft crystal's error per GPa can be many times that."}, "notes": ["The remaining notes are on the crystal's structure and ground state.", "The gap in r²SCAN is typically 20 to 30% too narrow, by our tests."], "caution": "Some of these results are doubtful; see the notes after them.", "values": {"gap_slope_with_pressure_meV_per_GPa": 28.1, "gap_slope_with_log_volume_eV": -6.46, "least_direct_gap_slope_with_log_volume_eV": -6.46, "hydrostatic_bulk_modulus_GPa": 230}, "structure": {"cell": {"a": 10.835, "b": 2.993, "c": 5.17, "beta": 117.64}, "sites": [["Al", "2a", 0, 0, 0], ["Al", "2a", 0.2391, 0, 0.5791], ["Al", "2a", 0.4838, 0, 0.4781], ["B", "2a", 0.7332, 0, 0.0493], ["N", "2a", 0.0495, 0, 0.3857], ["N", "2a", 0.2869, 0, 0.2625], ["N", "2a", 0.5668, 0, 0.8904], ["N", "2a", 0.7998, 0, 0.8281]], "relaxed_in": "r²SCAN", "starting_structure": "an ordered model of a disordered alloy, made by putting other elements into a structure from the Materials Project or the Crystallography Open Database and relaxing it with the learned potential PET-OMat"}, "ground_state": {"method": "r²SCAN", "program": "dft", "energy_above_hull_meV_per_atom": 259, "band_gap_eV": 4.51, "magnetic_order": "none"}, "notes_on_the_results": {"notes": ["With 2% less and more volume (steps of 0.02 in ln V), and the shape and atoms relaxed, the pressure changes by +4.78 and −4.42 GPa, which is a bulk modulus of 230 GPa. Each 1% of volume changes a by 0.31%, b by 0.38% and c by 0.30%, and the angles too.", "The r²SCAN gap changes by +126 meV when squeezed and by −132 meV when stretched, so dE/d ln V is −6.46 eV and dE/dP is 28.1 meV per GPa.", "The gap stays direct, so the least direct gap has nearly the same slope.", "A small strain leads to a lower energy, so the structure may be unstable, and these results are for it with its symmetry kept."]}, "run_times": {"this_property": ["r²SCAN relaxation in a fixed cell, 7 runs (8 atoms, 512 k-points): from 7 s (2 steps) to 16 s (5 steps) on 16 vCPUs (AMD EPYC), summing to 68 s.", "r²SCAN single point with band energies, 3 runs (8 atoms, 135 k-points, bands at 91 k-points): 7 s each on 4 vCPUs (AMD EPYC), summing to 21 s.", "Together these used 20 vCPU-minutes."]}}